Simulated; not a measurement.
{"formula": "GdSb2O4I", "space_group": "P4/mmm", "property": "orbital make-up of the electronic states", "method": {"name": "r²SCAN, with Löwdin's projections of the states", "program": "our DFT code", "known_error": "In our tests on 61 crystals, our DFT code and VASP agreed within 0.05 eV on a centre and 1 point on a share nine times in ten, but another choice of orbitals often changes a share by 10 to 60% of itself, and typically moves a centre by 0.1 eV, or by 0.3 for an early metal's d and 0.7 for a metal's p."}, "notes": ["Our DFT code projects the states on free atoms' orbitals, made orthogonal by Löwdin's method, and our own script averages over energy, so counts and shares are approximate.", "A shell's centre is the mean energy of the middle 80% of its filled states, over all its element's atoms, and its marks are the means around their 10% and 90% points. Its count includes its share of the bonds, so a formally empty shell has one too.", "What a shell has below the lowest energy that is counted, as in the 2s bands of N, O and F, is left out, so its count can be short.", "r²SCAN puts Gd's filled 4f states about 3 eV too high, and its empty ones too low.", "Energies are from the valence-band top, and states are counted down to −12 eV, or −17 for Sb 5s. A shell may have gaps between its marks, so its centre is a mean and needn't be a level. Weight in a distant band can pull a mark far out, and the centre too.", "The shares of the highest filled and the lowest empty state are means over any states that are degenerate with them. Those within 0.3 eV can differ, since a flatter band nearby can outweigh that state.", "The rest of the states lies in shells that aren't named, such as most elements' outer s, or in no orbital, as between the atoms. Most metals' empty p shells aren't projected on, so their neighbours' counts and shares take in part of that weight.", "The d shell of Gd is wide enough to take in part of the neighbours' states, so its weight in the filled states can be too high.", "These states are calculated without spin–orbit coupling, which would split Gd 4f, I 5p and Sb 5p.", "The remaining notes are on the crystal's structure and ground state.", "With spin–orbit coupling a gap in r²SCAN is usually too narrow, so it needn't be nearer the real one than the gap without.", "r²SCAN can choose the wrong magnetic order, or give one to a crystal that really has none."], "structure": {"cell": {"a": 3.844, "c": 9.55}, "sites": [["Gd", "1a", 0, 0, 0], ["Sb", "2h", 0.5, 0.5, 0.2561], ["O", "4i", 0, 0.5, 0.1498], ["I", "1b", 0, 0, 0.5]], "relaxed_in": "r²SCAN", "starting_structure": "a calculated one, made by putting other elements into a structure from the Materials Project or the Crystallography Open Database and relaxing it with the learned potential PET-OMat"}, "values": {"filled_shells": {"Gd 5d": {"electrons_per_atom": 1.1, "centre_eV": -4.38, "lower_mark_eV": -6.8, "upper_mark_eV": -2.2}, "Gd 4f": {"electrons_per_atom": 7.1, "centre_eV": -3.69, "lower_mark_eV": -4.1, "upper_mark_eV": -3.1}, "Sb 5s": {"electrons_per_atom": 1.7, "centre_eV": -7.13, "lower_mark_eV": -10.1, "upper_mark_eV": -1.0}, "Sb 5p": {"electrons_per_atom": 1.5, "centre_eV": -4.52, "lower_mark_eV": -6.1, "upper_mark_eV": -1.8}, "O 2p": {"electrons_per_atom": 5.0, "centre_eV": -3.91, "lower_mark_eV": -6.8, "upper_mark_eV": -2.0}, "I 5p": {"electrons_per_atom": 5.4, "centre_eV": -1.64, "lower_mark_eV": -3.9, "upper_mark_eV": -0.4}}, "shares_within_0.3_eV_of_the_valence_band_top_percent": {"I 5p": 79, "O 2p": 10, "Sb 5s": 7, "Sb 5p": 2, "the rest": 1}, "shares_within_0.3_eV_of_the_conduction_band_bottom_percent": {"Sb 5p": 70, "I 5p": 5, "O 2p": 4, "Gd 5d": 3, "Sb 5s": 2, "the rest": 16}, "shares_of_the_highest_filled_state_percent": {"I 5p": 99, "the rest": 1}, "shares_of_the_lowest_empty_state_percent": {"Sb 5p": 75, "Gd 5d": 3, "O 2p": 3, "Sb 5s": 1, "the rest": 17}}, "ground_state": {"method": "r²SCAN", "program": "our DFT code", "energy_above_hull_meV_per_atom": 26, "magnetic_order": "antiferromagnetic"}, "notes_on_the_results": {"notes": ["The remaining notes are on the crystal's structure and ground state.", "At its size, the gap in r²SCAN is typically 20 to 40% too narrow, by our tests, and can be under half the real one."]}, "run_times": {"this_property": ["Our DFT code, r²SCAN single point with density of states (16 atoms, 6×6×6 k-mesh, 11×11×11 k-mesh for the density of states, spin-polarised): 68 s on 16 vCPUs (Intel Xeon)."]}}